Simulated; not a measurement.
{"formula": "Na2Ga2GeS6", "space_group": "Fdd2", "property": "an insulator's gap by self-consistent GW, with excitons in the screening", "method": {"name": "QSGW with the vertex, starting from the crystal as relaxed in r²SCAN", "program": "VASP 6.6.1; our DFT code", "as_run": ["QSGW with the vertex, by VASP on top of our DFT code's G₀W₀, on the structure that r²SCAN relaxed in our DFT code, without spin–orbit coupling or phonons. Starting from HSE06, the levels and orbitals are iterated in both G and the screening, first plainly and then with the attraction between electrons and holes in the screening."], "by_quantity": ["band gap, least direct gap: QSGW with the vertex"], "in_general": "Quasiparticle self-consistent GW, with a vertex that adds the attraction between electrons and holes to its screening, and so removes most of plain QSGW's excess. A like method missed measured gaps by 0.3 eV on average over 101 crystals (Großmann and colleagues, 2025). Spin–orbit coupling and phonons, which both narrow gaps, are left out. Our DFT code calculates the first step and VASP the further cycles. Our own scripts extrapolate the first step in plane waves and k-points, add the cycles' change, corrected for their coarse mesh, and interpolate onto denser bands.", "caveats": ["The vertex's step is from 3 k-points, with 90 filled bands and 37 empty ones. The numerical error is about ±0.39 eV, its largest part from the vertex's bands and cycles."]}, "notes": ["QSGW with the vertex, by VASP on top of our DFT code's G₀W₀, on the structure that r²SCAN relaxed in our DFT code, without spin–orbit coupling or phonons. Starting from HSE06, the levels and orbitals are iterated in both G and the screening, first plainly and then with the attraction between electrons and holes in the screening.", "The attraction between electrons and holes makes the electrons screen more strongly, and that is what narrows the gap."], "values": {"band_gap_by_QSGW_with_the_vertex_in_eV": 4.84, "least_direct_gap_by_QSGW_with_the_vertex_in_eV": 4.84}, "structure": {"cell": {"a": 12.588, "b": 22.667, "c": 7.322}, "sites": [["Na", "16b", 0.0834, 0.2049, 0], ["Ga", "16b", 0.1092, 0.1171, 0.538], ["Ge", "8a", 0, 0, 0.2536], ["S", "16b", 0.0502, 0.4251, 0.5806], ["S", "16b", 0.0643, 0.3612, 0.0689], ["S", "16b", 0.1109, 0.2735, 0.6763]], "relaxed_in": "r²SCAN", "starting_structure": "a measured one from the Crystallography Open Database"}, "notes_on_the_results": {"notes": ["Band gap by QSGW with the vertex: 4.84 eV, direct, at Γ.", "Between the two edge states HSE06 gives a gap of 3.86 eV, one step of GW from it gives 4.73, QSGW gives 5.16 and QSGW with the vertex gives 4.84."], "on_the_method": {"uncertainty_of_the_calculation": {"band gap": "0.39 eV"}}}, "run_times": {"this_calculation": ["Our DFT code, G₀W₀@HSE06 quasiparticle energies with their ground state (22 atoms, 2×2×2 k-mesh, 1,280 bands, 100 eV screening cutoff): 1.9 min on 16 vCPUs (Intel Xeon).", "Our DFT code, G₀W₀@HSE06 quasiparticle energies with their ground state (22 atoms, 15 k-points, 1,280 bands, 100 eV screening cutoff): 74 s on 60 vCPUs (AMD EPYC).", "Our DFT code, G₀W₀@r²SCAN quasiparticle energies with their ground state (22 atoms, 3 k-points, 1,280 bands, 100 eV screening cutoff): 1.9 min on 4 vCPUs (Intel Xeon).", "Our DFT code, G₀W₀@r²SCAN quasiparticle energies with their ground state, 2 runs (22 atoms, 3 k-points): 2.9 min (2,624 bands, 165 eV screening cutoff) and 3.2 min (1,386 bands, 105 eV screening cutoff) on 16 vCPUs (AMD EPYC).", "Our DFT code, G₀W₀@r²SCAN quasiparticle energies with their ground state (22 atoms, 3 k-points, 5,083 bands, 260 eV screening cutoff): 6.1 min on 60 vCPUs (AMD EPYC).", "Our DFT code, r²SCAN single point with band energies (22 atoms, 21 k-points, bands at 6 k-points): 17 s on 4 vCPUs (AMD EPYC)."]}}